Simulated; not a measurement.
{"formula": "Li2ZnSnSe4", "space_group": "Pc", "property": "point defect", "of": {"defect": "Zn on Sn's site"}, "method": {"name": "r²SCAN supercell at one k-point, searched from several starting structures in PBEsol, corrected for its size, and set against HSE06's band edges", "program": "VASP 6.6.1, with our DFT code for the band edges and the permittivity, and pydefect 0.10.1 for the correction", "known_error": "This sort of defect wasn't checked systematically, but donors' levels deeper than 0.1 eV were 0.4 eV from measured ones on average, and anion vacancies' 0.6 eV, and localised holes were up to 0.8 eV too deep; formation energies were 0.5 eV off for Schottky and Frenkel pairs, nearly all in halides, and a like calculation of neutral oxygen vacancies was 0.8 eV off."}, "notes": ["Charges from +2 to −2 were calculated, in a supercell of 48 atoms whose images lie 9.8 Å apart. There, at one mean-value k-point, away from Γ, VASP relaxed 20 defect structures with PBEsol, and then, with r²SCAN, the best at each charge that the defect held. A relaxation stops, often at its first step in the second functional, once it is predicted to gain under 4 meV more in the first or 8 meV in the second, and that gain is counted. One that runs out of steps may have up to 50 meV left. The size correction (after Kumagai and Oba) uses a static permittivity of 7.5 to 8.3 by axis.", "The remaining notes are on the crystal's structure and ground state.", "The gap in r²SCAN is typically 20 to 30% too narrow, by our tests."], "caution": "Some of these results are doubtful; see the notes after them.", "values": {"host_band_gap_eV": 2.57, "stable_charges": [2, 0, -1, -2], "further_charges_may_be_stable": true, "transition_levels": [{"charges": "+2/0", "above_valence_band_eV": 0.31, "below_conduction_band_eV": 2.26}, {"charges": "0/-1", "above_valence_band_eV": null, "below_conduction_band_eV": null}, {"charges": "-1/-2", "above_valence_band_eV": 1.47, "below_conduction_band_eV": 1.1, "kind": "hole localised at the defect"}], "formation_energy_with_fermi_level_at_valence_band_top_eV": {"+2": 1.12, "0": 1.75, "-1": 2.59, "-2": 4.06}, "formation_energy_with_fermi_level_in_mid_gap_eV": 1.3, "growth_for_these_energies": {"favours_the_defect": "most", "chemical_potentials_from_elements_at_0_K_eV": {"Zn": -1.7, "Sn": -1.61}, "in_equilibrium_with": ["elemental Se", "solid ZnSe from the Materials Project", "solid Li₂Se from the Materials Project"]}, "opposite_growth": {"chemical_potentials_from_elements_at_0_K_eV": {"Zn": -1.25, "Sn": -0.33}, "in_equilibrium_with": ["solid Li₂SnSe₃ from the Materials Project", "solid SnSe from the Materials Project"], "adds_to_formation_energy_eV": 0.83}, "unpaired_electrons": {"+2": 0, "0": 0, "-1": 1, "-2": 0}, "capture_of_a_carrier": {"charge_before": -1, "captures": "electron", "zero_phonon_line_eV": 1.1, "relaxation_energy_eV": 0.6, "mean_phonon_energy_meV": 24, "huang_rhys_factor": 25.3, "classical_barrier_to_nonradiative_capture_eV": 0.11, "emission_peak_if_radiative_eV": 0.5, "emission_width_at_300_K_eV": 0.43}}, "structure": {"cell": {"a": 6.732, "b": 7.068, "c": 10.738, "beta": 128.78}, "sites": [["Li", "2a", 0, 0.1598, 0], ["Li", "2a", 0.2534, 0.335, 0.755], ["Zn", "2a", 0.7475, 0.3249, 0.2509], ["Sn", "2a", 0.4995, 0.1729, 0.5028], ["Se", "2a", 0.1166, 0.1822, 0.4982], ["Se", "2a", 0.382, 0.3277, 0.2515], ["Se", "2a", 0.6275, 0.1673, 0.0086], ["Se", "2a", 0.8689, 0.3455, 0.7507]], "relaxed_in": "r²SCAN", "starting_structure": "a measured one from the Crystallography Open Database"}, "ground_state": {"method": "r²SCAN", "program": "our DFT code", "energy_above_hull_meV_per_atom": 0, "magnetic_order": "none"}, "notes_on_the_results": {"notes": ["Aligned by the mean electrostatic potential, HSE06's valence-band top lies 0.31 eV below r²SCAN's, and its conduction-band bottom 0.19 eV above r²SCAN's, whose gap is 2.07 eV with the supercell's settings. These values leave out spin–orbit coupling, which narrows the ground state's gap by 0.10 eV. Unless it is said below, a deep level stays put while those edges move, so its depth changes by that edge's shift.", "The level (+2/0) is where those two charges cross, but the charge +1 may be stable between them, since no state was found that holds its electron, but with a calculated band mass of 0.33 free-electron masses that would be bound too tightly for a hydrogen-like model. The charge of 0 may not be stable at all, since the state at a charge of +1 may lie lower. The level (0/−1) isn't settled, since if the localised hole comes out too deep, it comes out too near the valence band. The crossing (0/−2) doesn't depend on that, and lies 1.16 eV above the valence-band top. At the level (−1/−2) the hole is localised on a pair of Se that were 4.07 Å apart. Its energy is taken from the orbital that it empties, in the distorted cell with that orbital filled, since r²SCAN would spread it out, and moves with the valence-band top from r²SCAN to HSE06.", "At a charge of −2, it has 4 Se at 2.47 Å, where Sn had 4 Se at 2.54 Å. At a charge of 0, it has 3 Se at 2.34 to 2.42 Å, where Sn had 4 Se at 2.54 Å (of which 1 Se is now 2.93 Å away), and lies 0.6 Å off the site, and one Se atom has moved 1.3 Å off its site, and two Se have formed a bond of 2.42 Å. At a charge of +2, it has 3 Se at 2.31 to 2.54 Å, where Sn had 4 Se at 2.54 Å (of which 1 Se is now 3.30 Å away), and lies 0.8 Å off the site, and one Se atom has moved 2.0 Å off its site, and two Se have formed a bond of 2.36 Å. At a charge of −1 the defect has the localised hole. It is shared by two Se, which close from 4.07 to 3.51 Å and hold 40% and 38% of its orbital.", "At a charge of −1 the defect can capture an electron from the conduction-band bottom, which frees 1.10 eV. The atoms then move, by 5.3 amu^½ Å in mass-weighted distance, and give 0.60 eV to phonons, so the emission peaks at 0.50 eV. Of that relaxation, 0.09 eV is the correction for the cell's size, mostly for the ions' polarisation beyond it. The motion and its forces are only those within the cell. By the forces that set off that motion, the phonons' mean energy is 24 meV, and so the Huang–Rhys factor is 25. That makes the band 0.28 eV wide at half its height in the cold, and 0.43 eV at 300 K. The two states' parabolas cross 0.11 eV up, which is the classical barrier to capture without light. Any error in HSE06's gap passes into these energies. Stiff modes rule the phonons' mean energy, so the Huang–Rhys factor is a lower bound. In our tests in GaN, this method's emission peaks were 0.15 to 0.9 eV too low.", "These further numbers aren't settled. A state at a charge of +1 isn't counted, since this method can't put a further, loosely held hole on the same footing as the trapped first one. If it is counted, then by r²SCAN's own states, at +2, +1, 0, −1 and −2, without the trapped one, the metastable (+2/+1) lies 0.32 eV above the valence-band top.", "These numbers aren't settled, and are only for information. Counted from the valence-band top, the runs put the level (0/−1) at 0.84 eV.", "With the Fermi level less than 0.54 eV below the conduction-band bottom its energy is below zero, so it would form until it had pushed the Fermi level back.", "This Zn has no valence electron left to give once the defect's charge is −2, so at 0 and +2 the further holes are on the host's atoms. Only the nearest neighbours are listed, so longer bonds may be left out. HSE06 often makes so wide a gap too narrow, by a few tenths of an eV or, in the widest, by over 2 eV, so levels may lie further from one edge or both than is given, and one just inside the true gap may be missed. The edges' error also passes into the formation energies of charged states, and of those with a shallow or localised carrier."]}, "run_times": {"this_property": ["Our DFT code, r²SCAN single point (16 atoms, 36 k-points): 26 s on 4 vCPUs (Intel Xeon).", "Our DFT code, HSE06 single point with band energies (16 atoms, 36 k-points, bands at 3 k-points): 4.6 min on 16 vCPUs (Intel Xeon).", "Our DFT code, r²SCAN single point with band energies (16 atoms, 54 k-points, bands at 4 k-points): 28 s on 4 vCPUs (Intel Xeon).", "Our DFT code, r²SCAN DFPT Γ-point phonons, permittivity and Born charges with their ground state (16 atoms, 36 k-points, further k-points of its own for the field's response): 2.0 min on 16 vCPUs (AMD EPYC).", "pydefect, finite-size charge corrections, 27 runs: 2 to 3 s each on 4 vCPUs, summing to 62 s.", "Its runs, timed or not, include those on the perfect crystal, and any on an element, but not those behind its hull of competing phases."]}}